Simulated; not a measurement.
{"formula": "Ca2Zn15In2", "space_group": "R-3m", "property": "orbital make-up of the electronic states", "method": {"name": "r²SCAN, with Löwdin's projections of the states", "program": "our DFT code", "known_error": "In our tests on 61 crystals, our DFT code and VASP agreed within 0.05 eV on a centre and 1 point on a share nine times in ten, but another choice of orbitals often changes a share by 10 to 60% of itself, and typically moves a centre by 0.1 eV, or by 0.3 for an early metal's d and 0.7 for a metal's p."}, "notes": ["Our DFT code projects the states on free atoms' orbitals, made orthogonal by Löwdin's method, and our own script averages over energy, so counts and shares are approximate.", "A shell's centre is the mean energy of the middle 80% of its filled states, over all its element's atoms, and its marks are the means around their 10% and 90% points. Its count includes its share of the bonds, so a formally empty shell has one too.", "In our tests against measurement (in arXiv:1505.05245 and arXiv:2007.11150), r²SCAN put the d states of Zn and Cd 1.6 to 3.2 eV too high.", "Energies are from the Fermi level, and states are counted down to −17 eV. A shell may have gaps between its marks, so its centre is a mean and needn't be a level. Weight in a distant band can pull a mark far out, and the centre too.", "Densities of states are of both spins, and are converged to about 5%, except beside narrow peaks and in dips. Those at the Fermi level are averaged over about 0.1 eV, so beside a steep edge they take in its tail.", "The empty d shell of Ca is projected on for the shares, and not for the counts.", "The d shell of Ca is wide enough to take in part of the neighbours' states, so its weight at the Fermi level can be too high.", "These states are calculated without spin–orbit coupling, which would split In 5p."], "caution": "Some of these results are doubtful; see the notes after them.", "structure": {"cell": {"a": 9.159, "c": 13.162}, "sites": [["Ca", "6c", 0, 0, 0.3437], ["Zn", "9d", 0.5, 0, 0.5], ["Zn", "18f", 0.3077, 0, 0], ["Zn", "18h", 0.1597, 0.8403, 0.4895], ["In", "6c", 0, 0, 0.106]], "relaxed_in": "r²SCAN", "starting_structure": "a calculated one from the Alexandria database"}, "values": {"filled_shells": {"Zn 3d": {"electrons_per_atom": 10.0, "centre_eV": -7.79, "lower_mark_eV": -8.4, "upper_mark_eV": -7.3}, "In 5s": {"electrons_per_atom": 1.5, "centre_eV": -6.19, "lower_mark_eV": -9.9, "upper_mark_eV": -2.1}, "In 5p": {"electrons_per_atom": 3.4, "centre_eV": -3.72, "lower_mark_eV": -8.4, "upper_mark_eV": -0.8}}, "states_at_the_fermi_level_per_eV_per_atom": 0.24, "mean_states_per_eV_per_atom_in_ranges_from_the_fermi_level": {"−1.5 to 0 eV": 0.31, "−0.3 to 0 eV": 0.25, "0 to 0.3 eV": 0.19, "0 to 1.5 eV": 0.23}, "shares_at_the_fermi_level_percent": {"Ca 3d": 20, "In 5p": 12, "Zn 3d": 2, "In 5s": 2, "the rest": 63}, "states_at_the_fermi_level_per_eV_per_atom_of_its_element": {"Ca 3d": 0.48, "Zn 3d": 0.006, "In 5s": 0.037, "In 5p": 0.29}}, "ground_state": {"method": "r²SCAN", "program": "our DFT code", "energy_above_hull_meV_per_atom": 56, "magnetic_order": "none"}, "notes_on_the_results": {"notes": ["Within 1.5 eV of the Fermi level the density of states, per eV and atom and averaged over about 0.1 eV, is highest (0.37) at −0.95 eV. Within 1.5 eV of the Fermi level it is lowest (0.18) at +0.20 eV.", "The rest of the states lies in shells that aren't named, such as most elements' outer s, or in no orbital, as between the atoms. At the Fermi level it is so large that the named shells are a poor description. Most metals' empty p shells aren't projected on, so their neighbours' counts and shares take in part of that weight."]}, "run_times": {"this_property": ["Our DFT code, r²SCAN single point with density of states, 2 runs (19 atoms, 6×6×6 k-mesh, 10×10×10 k-mesh for the density of states): 61 to 62 s each on 16 vCPUs (Intel Xeon).", "Of these, the runs added for the analysis of the shells (methods run: r²SCAN) used 16 vCPU-minutes.", "Of these, the runs added for the analysis of the Fermi level (methods run: r²SCAN) used 17 vCPU-minutes.", "A calculation may also rest on runs that weren't added for it."]}}